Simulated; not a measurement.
{"formula": "La4Ni13C4", "space_group": "Cmmm", "property": "relaxed structure and formation energy", "method": {"name": "r²SCAN", "program": "dft", "known_error": "On alloys and other crystals with few anions or none in our tests, it missed measured formation enthalpies by 0.05 eV per atom and volumes by 1.5% on average. Its competing phases and elements may have used any of our builds. Put on one zero, their energies agreed within 0.13 meV per atom in nine of ten, but about one magnetic run in fifty ended in another state."}, "notes": ["A learned potential took the relaxation's first steps, and DFT finished it. No distortion of lower symmetry was looked for, except any that an order of spins or orbitals brings, so the crystal may be unstable against one.", "The hull is built from a list of measured and predicted phases of these elements, in the same method. Most of those were relaxed by a learned potential and then loosely by DFT, which in a few left the potential's cell as it was.", "In our tests the cohesive energies of 22 transition metals missed by 0.4 eV per atom on average, and a compound carries its elements' errors in proportion.", "The states at the Fermi level are averaged over about 0.1 eV.", "A label such as La1 counts that element's sites, in the structure's order.", "Our list of phases has no other structure of this formula, so none was compared."], "structure": {"cell": {"a": 11.93, "b": 12.044, "c": 3.967}, "sites": [["La", "4g", 0.1578, 0, 0], ["La", "4i", 0, 0.3099, 0], ["Ni", "2c", 0.5, 0, 0.5], ["Ni", "4e", 0.25, 0.25, 0], ["Ni", "4g", 0.3804, 0, 0], ["Ni", "8q", 0.1092, 0.1756, 0.5], ["Ni", "8q", 0.18, 0.3902, 0.5], ["C", "4f", 0.25, 0.25, 0.5], ["C", "4j", 0, 0.0563, 0.5]], "relaxed_in": "r²SCAN", "before_relaxation": {"source": "a calculated one from the Alexandria database", "space_group": "Cmmm", "cell": {"a": 12.002, "b": 12.132, "c": 3.98}, "sites": [["La", "4g", 0.1565, 0, 0], ["La", "4i", 0, 0.31, 0], ["Ni", "2c", 0.5, 0, 0.5], ["Ni", "4e", 0.25, 0.25, 0], ["Ni", "4g", 0.3798, 0, 0], ["Ni", "8q", 0.109, 0.1753, 0.5], ["Ni", "8q", 0.1805, 0.39, 0.5], ["C", "4f", 0.25, 0.25, 0.5], ["C", "4j", 0, 0.0561, 0.5]]}}, "values": {"formation_energy_eV_per_atom": -0.26, "energy_above_hull_meV_per_atom": 32, "cohesive_energy_eV_per_atom": 5.34, "band_gap_eV": 0.0, "states_at_fermi_level_per_eV_per_atom": 0.48, "unenhanced_sommerfeld_coefficient_mJ_per_K2_per_mol_of_atoms": 1.12, "density_g_per_cm3": 7.96, "volume_Å3_per_atom": 13.57, "magnetic_order": "none", "dimensions_of_bonding": 3, "is_polar": false, "nearest_neighbours_Å": {"C–C": 1.36, "Ni–C": 1.88, "Ni–Ni": 2.44, "La–Ni": 2.65}, "neighbours": {"La1": "11 Ni at 2.65 to 3.21 Å, 4 C at 2.82 Å and 1 La at 3.77 Å", "La2": "14 Ni at 2.70 to 3.08 Å", "Ni1": "8 Ni (4 at 2.44 and 4 at 2.52 Å) and 4 La at 3.03 Å [distorted icosahedron]", "Ni2": "2 C at 1.98 Å (180° apart), 8 Ni (4 at 2.74 and 4 at 2.75 Å) and 4 La (2 at 3.07 and 2 at 3.21 Å)", "Ni3": "7 Ni (2 at 2.44, 4 at 2.49 and 1 at 2.85 Å) and 3 La (1 at 2.65 and 2 at 2.70 Å)", "Ni4": "2 C at 1.90 and 1.94 Å (160° apart), 5 Ni at 2.60 to 2.75 Å and 4 La (2 at 2.87 and 2 at 2.96 Å)", "Ni5": "1 C at 1.88 Å, 8 Ni at 2.49 to 2.74 Å and 4 La (2 at 3.07 and 2 at 3.08 Å)", "C1": "6 Ni (2 at 1.88, 2 at 1.90 and 2 at 1.98 Å) [CNi₆ octahedron]", "C2": "1 C at 1.36 Å, 2 Ni at 1.94 Å and 4 La at 2.82 Å"}, "lowest_mixture_of_other_formulas": [{"formula": "La2Ni5C3", "space_group": "P4/mbm", "share_of_atoms": 0.635, "formation_energy_eV_per_atom": -0.322, "structure_is_from": "the Materials Project"}, {"formula": "LaNi5", "space_group": "P6/mmm", "share_of_atoms": 0.302, "formation_energy_eV_per_atom": -0.235, "structure_is_from": "the Materials Project"}, {"formula": "La5Ni19", "space_group": "R-3m", "share_of_atoms": 0.064, "formation_energy_eV_per_atom": -0.252, "structure_is_by_analogy": true}], "energy_above_that_mixture_meV_per_atom": 32}, "notes_on_the_results": {"notes": ["Through its 4 C, La1 shares a face with 1 La, and edges with 4 La. That count leaves out Ni.", "The formation energy is relative to double hcp La, ferromagnetic fcc Ni and graphite.", "The relaxed crystal is itself among the listed phases, one built by analogy with a form of Gd₄Ni₁₃C₄.", "No lower state came from starting with parallel or opposed spins."]}, "run_times": {"relaxation_and_ground_state": ["The learned potential PET-OMat, first guess at the structure, which DFT may not use (21 atoms): 7 s on 4 vCPUs (AMD EPYC).", "r²SCAN single point, 2 runs (21 atoms): 17 s (108 k-points, light settings) and 20 s (40 k-points, spin-polarised) on 4 vCPUs.", "r²SCAN single point, 10 runs: from 11 s (21 atoms, 168 k-points, light settings) to 63 s (42 atoms, 84 k-points, spin-polarised, light settings) on 16 vCPUs, summing to 4.8 min.", "r²SCAN relaxation (21 atoms, 150 k-points, 5 steps): 44 s on 16 vCPUs (Intel Xeon).", "r²SCAN single point with band energies (21 atoms, 160 k-points, bands at 142 k-points): 37 s on 16 vCPUs (Intel Xeon).", "Together these used 1.7 vCPU-hours."]}}